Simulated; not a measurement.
{"formula": "Hf2ON2", "space_group": "I4/mmm", "property": "Seebeck coefficient against doping and temperature", "of": {"carriers": "holes"}, "method": {"name": "Boltzmann equation at a constant relaxation time, on HSE06's bands with spin–orbit coupling, as our own script fitted them to its levels and r²SCAN's", "program": "The DFT code and BoltzTraP2 26.3.1"}, "notes": ["BoltzTraP2 interpolated the bands from 612 k-points that symmetry leaves distinct, and misses further points near the edges by about 1 meV.", "Each mass is that of one parabolic band with as many holes and the same conductivity or Seebeck coefficient.", "While one sign of carrier conducts, the coefficient depends on how the relaxation time changes with energy, and not on its length. The second set of values has scattering in proportion to the density of states, which in doped crystals missed measurements by more, nearly always falling short, and sometimes had the wrong sign.", "Doping only moves the Fermi level in the static crystal's bands, which is crude at 10²¹ per cm³. Phonon drag and polarons are left out, and whether the crystal can be so doped or so heated isn't calculated.", "The remaining notes are on the crystal's structure and ground state.", "The gap in r²SCAN is typically 20 to 30% too narrow, by our tests."], "caution": "Some of these results are doubtful; see the notes after them.", "values": {"net_doping_per_cm3": [1e+18, 1e+19, 1e+20, 1e+21], "seebeck_coefficient_microvolt_per_K": {"300 K": [677, 478, 280, 91], "600 K": [738, 539, 341, 146], "900 K": [773, 575, 376, 180]}, "seebeck_coefficient_with_scattering_by_density_of_states_microvolt_per_K": {"300 K": [667, 468, 272, 84], "600 K": [726, 528, 330, 133], "900 K": [759, 561, 363, 165]}, "seebeck_coefficient_by_axis_microvolt_per_K": {"a": {"300 K": [677, 478, 280, 91], "600 K": [737, 539, 341, 146], "900 K": [773, 574, 376, 179]}, "c": {"300 K": [703, 505, 309, 133], "600 K": [816, 618, 421, 232], "900 K": [867, 668, 470, 269]}}, "conductivity_over_relaxation_time_1e18_per_ohm_m_s": {"300 K": [0.046, 0.46, 4.6, 44], "600 K": [0.044, 0.44, 4.4, 42], "900 K": [0.042, 0.42, 4.2, 40]}, "conductivity_over_relaxation_time_by_axis_1e18_per_ohm_m_s": {"a": {"300 K": [0.069, 0.69, 6.9, 66], "600 K": [0.066, 0.66, 6.5, 63], "900 K": [0.062, 0.62, 6.2, 60]}, "c": {"300 K": [0.00023, 0.0023, 0.023, 0.29], "600 K": [0.00033, 0.0033, 0.033, 0.41], "900 K": [0.00047, 0.0048, 0.048, 0.58]}}, "fermi_level_below_the_valence_band_top_eV": {"300 K": [-0.15, -0.09, -0.03, 0.07], "600 K": [-0.34, -0.22, -0.1, 0.06], "900 K": [-0.54, -0.36, -0.18, 0.03]}, "conductivity_mass_in_electron_masses": {"300 K": [0.61, 0.61, 0.62, 0.64], "600 K": [0.64, 0.64, 0.64, 0.66], "900 K": [0.67, 0.67, 0.68, 0.7]}, "seebeck_mass_in_electron_masses": {"300 K": [4.1, 4.1, 4.0, 3.2], "600 K": [3.3, 3.3, 3.3, 2.9], "900 K": [2.9, 2.9, 2.9, 2.7]}, "highest_power_factor_over_relaxation_time_1e10_W_per_m_K2_s": {"300 K": 48, "600 K": 92, "900 K": 130}, "doping_at_that_power_factor_per_cm3": {"300 K": 4e+20, "600 K": 7e+20, "900 K": 1e+21}, "seebeck_coefficient_at_that_power_factor_microvolt_per_K": {"300 K": 169, "600 K": 171, "900 K": 180}, "gap_of_these_bands_eV": 3.04}, "structure": {"cell": {"a": 3.991, "c": 10.852}, "sites": [["Hf", "4e", 0, 0, 0.179], ["O", "2a", 0, 0, 0], ["N", "4d", 0, 0.5, 0.25]], "relaxed_in": "r²SCAN", "starting_structure": "a calculated one from the Open Quantum Materials Database"}, "ground_state": {"method": "r²SCAN", "program": "dft", "energy_above_hull_meV_per_atom": 46, "magnetic_order": "none"}, "notes_on_the_results": {"notes": ["The bands are r²SCAN's, corrected by a fit to HSE06's own levels at 58 k-points. Near the edges the fit misses a point that is left out of it by about 2 meV, on average.", "The bands have a gap of 3.04 eV, against a gap of 2.35 eV in r²SCAN with spin–orbit coupling.", "Within 0.3 eV of their top, the valence bands have maxima at a point near k = (0.23, 0.23, 1) (2 valleys), at a point near k = (0.23, 0.23, 0.92) (2 valleys) and at Γ (one valley, 0.24 eV lower). Here k is in the reciprocal axes of the conventional cell. Valleys with a barrier of under 15 meV between them count as one.", "The values without an axis are for grains of all orientations side by side. It can conduct under 5% as well along c as it does at best, so the coefficient there is of little use.", "The highest power factor is sought among the dopings of 10¹⁷ to 10²¹ per cm³ that give the coefficient the carriers' own sign, and leave the Fermi level within 0.5 eV of the gap. At 900 K it is still rising at one of those limits.", "The remaining notes are on the crystal's structure and ground state.", "The crystal's relaxation began in space group C2/m with 5 atoms in the primitive cell, and ended within 0.03 Å of the higher symmetry of space group I4/mmm.", "The crystal lies 46 meV per atom above another structure of this formula, one from the Materials Project in space group P1."], "on_the_method": {"known_error": "In our only tests with gaps over 1 eV in r²SCAN, on three oxides and TiCoSb, whose gaps reach 2.2 eV, it fell short of all 14 measured coefficients, typically by a third."}}, "run_times": {"this_property": ["r²SCAN+SOC single point with band energies, 5 runs (5 atoms, 128 k-points): from 8 s (bands at 145 k-points) to 13 s (bands at 127 k-points) on 16 vCPUs (AMD EPYC), summing to 53 s.", "r²SCAN+SOC single point with band energies, 3 runs (5 atoms, 128 k-points): from 10 s (bands at 18 k-points) to 15 s (bands at 20 k-points) on 4 vCPUs (AMD EPYC), summing to 39 s.", "Gaussian-process model of a hybrid's correction to the bands, 3 runs: 1 to 2 s each on 4 vCPUs (AMD EPYC), summing to 4 s.", "HSE06+SOC single point with band energies, 2 runs (5 atoms, 75 k-points, light settings): 41 s (bands at 18 k-points) and 45 s (bands at 22 k-points) on 16 vCPUs (AMD EPYC).", "BoltzTraP2, band interpolation and Boltzmann transport (5 atoms, 4 bands, 612 irreducible k-points): 7 s on 4 vCPUs (AMD EPYC).", "BoltzTraP2, band interpolation and search for valleys (5 atoms, 4 bands, 612 irreducible k-points): 5 s on 4 vCPUs (AMD EPYC).", "Together these used 41 vCPU-minutes."]}}